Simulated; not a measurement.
{"formula": "Ca2RhIr3As4", "space_group": "P-4m2", "property": "band gap", "method": {"name": "HSE06, without phonons or spin–orbit coupling, but for the values that name the coupling", "program": "dft", "known_error": "In our tests HSE06 closed several narrow gaps, of up to 0.3 eV, and an optical one of 0.75 eV. A zero can also be false where the real crystal has a lower symmetry."}, "values": {"band_gap_eV": 0.0, "band_gap_with_spin_orbit_eV": 0.0}, "structure": {"cell": {"a": 4.267, "c": 9.901}, "sites": [["Ca", "2g", 0, 0.5, 0.2569], ["Rh", "1a", 0, 0, 0], ["Ir", "1b", 0.5, 0.5, 0], ["Ir", "2g", 0, 0.5, 0.6194], ["As", "1c", 0.5, 0.5, 0.5], ["As", "1d", 0, 0, 0.5], ["As", "2g", 0, 0.5, 0.864]], "relaxed_in": "r²SCAN", "starting_structure": "a calculated one from the Alexandria database"}, "ground_state": {"method": "r²SCAN", "program": "dft", "energy_above_hull_meV_per_atom": 56, "band_gap_eV": 0.0, "band_gap_with_spin_orbit_eV": 0.0, "magnetic_order": "none"}, "notes_on_the_results": {"notes": ["When HSE06 is made self-consistent with spin–orbit coupling, there is still no gap."]}, "run_times": {"this_property": ["HSE06 single point with band energies (10 atoms, 147 k-points, bands at 9 k-points): 33 s on 16 vCPUs (AMD EPYC).", "r²SCAN+SOC single point with band energies (10 atoms, 144 k-points, with a search for the band edges over many further k-points): 22 s on 16 vCPUs (AMD EPYC).", "HSE06+SOC single point with band energies (10 atoms, 147 k-points, bands at 5 k-points): 3.6 min on 32 vCPUs (AMD EPYC).", "Together these used 2.1 vCPU-hours."]}}